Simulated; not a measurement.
{"formula": "La3Ir4Ga2", "space_group": "C2/m", "property": "Bader charges", "method": {"name": "r²SCAN, with Bader's analysis of the density", "program": "our DFT code", "known_error": "In our tests on over 100 crystals, our DFT code's and VASP's mean charges of an element differed by 0.01 e in the median, and by about 0.3 e at most, in perchlorates, where our DFT code's match a calculation with all the electrons."}, "notes": ["Sites are numbered by element in the order of the structure's list, and are given only where an element's atoms differ by 0.05 e or more.", "A Bader charge is not an oxidation state: in a salt it's usually smaller, and in an alloy it also counts how the atoms share the space.", "Our own script averages the atoms' charges, and gives any maximum of the density on a bond between two like atoms of a non-metal or metalloid to those atoms.", "Electrons between the atoms, as in an electride, count as an atom's unless the density has a maximum there.", "The values leave out spin–orbit coupling."], "values": {"mean_charges_e": {"La": 1.48, "Ir": -1.25, "Ga": 0.28}, "charges_of_unlike_sites_e": {"La1": 1.58, "La2": 1.44, "Ir1": -1.35, "Ir2": -1.16}, "mean_basin_volumes_Å3": {"La": 21.6, "Ir": 24.2, "Ga": 15.9}}, "structure": {"cell": {"a": 10.581, "b": 4.238, "c": 8.746, "beta": 99.03}, "sites": [["La", "2a", 0, 0, 0], ["La", "4i", 0.3799, 0, 0.6208], ["Ir", "4i", 0.0925, 0, 0.6343], ["Ir", "4i", 0.2783, 0, 0.911], ["Ga", "4i", 0.3179, 0, 0.215]], "relaxed_in": "r²SCAN", "starting_structure": "a calculated one from the Open Quantum Materials Database"}, "ground_state": {"method": "r²SCAN", "program": "our DFT code", "energy_above_hull_meV_per_atom": 78, "magnetic_order": "none"}, "run_times": {"this_property": ["Our DFT code, r²SCAN single point with Bader charges (9 atoms, 480 k-points): 17 s on 16 vCPUs (Intel Xeon)."]}}